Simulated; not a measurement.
{"material": "amorphous SiO₂/largely crystalline HfO₂ with an oxide layer of 50% La and 50% Pm", "family": "dipole layers between amorphous silica and largely crystalline hafnia", "design": {"dopant": "La", "codopant": "Pm", "share": 50}, "added_cations_1e14_per_cm2": {"La": 3.63, "Pm": 3.63}, "method": "Learned potentials made this structure. NEP89 quenched the two films, and PET-MAD relaxed them, and then, with every mass set to 25 u, melted the middle of the stack at 5000 K, held it at 3200 K for 4.5 ps, cooled it to 1400 K in 9 ps and then to 100 K, and relaxed it. r²SCAN in our DFT code at 500 eV (PAW, Γ point, dipole correction) then relaxed it for up to 12 steps, towards 0.12 eV/Å. Atoms tagged 0 stayed where the potentials put them, and those tagged 2 moved as one body. The undoped stacks' and crystalline oxides' values were calculated beforehand in our DFT code, with the same PAW files. A threshold shift is the vacuum step of a blank, which is the same stack with a layer of HfO₂, less this stack's. The learned potential is poor for open 4f shells, so it melted La in place of Pm, and only the DFT relaxation tells the two apart. There Pm is trivalent, with its 4f electrons held in the core, so their levels are left out of the gap.", "check_against_measurements": "This method missed its check: for six elements, differences between mean shifts were 0.32 V off, where 0.25 was allowed and predicting no change gives 0.44. That supports a large change's direction, and not its size. The other quantities are unchecked. No measured shift was compared for Pm.", "limits": "There is no silicon channel, gate metal or fixed charge, and the layer was put at the interface by hand. The potentials have no explicit long-range electrostatics. PET-MAD's energies favour large dipoles more than r²SCAN's do, so it probably exaggerates differences between layers. The slab's free faces can set its gap. The melt's height is fixed by an assumed volume for each oxide, which the added thickness mostly repeats.", "note": "This is one small glass. Its step scatters from glass to glass by 0.6 to 1.2 V, depending on the layer, so only the mean of many is a prediction. A state's shares are as our DFT code divides it among the atoms, and another division would give other shares.", "caution": "Some of these results are doubtful; see the notes after them.", "zero_of_the_shifts": "The blank only adds HfO₂ to HfO₂, which should shift nothing, yet its vacuum step lies 0.26 ± 0.05 V from that of the stack with no layer, for an unknown cause. So the zero of these shifts is unsure by about that much, and those from the blank were mostly more negative than the measured ones.", "threshold_shift_of_all_cells_V": {"mean": -0.675, "standard_error": 0.064, "cells": 128, "mean_from_the_stack_with_no_layer": -0.411}, "r2SCAN": {"vacuum_step_hafnia_less_silica_eV": -0.767, "slab_gap_eV": 4.366, "highest_filled_state_shares": {"O": 0.89, "Si": 0.01, "Hf": 0.02, "Pm": 0.01, "La": 0.07}, "lowest_empty_state_shares": {"O": 0.4, "Si": 0.0, "Hf": 0.6, "Pm": 0.0, "La": 0.0}, "threshold_shift_V": -0.783, "largest_force_left_eV_per_angstrom": 0.105, "dopants": {"La": {"effective_coordination_number": 5.39, "oxygen_bond_angstrom": 2.451, "share_of_its_oxygens_on_Si": 0.65, "share_of_its_oxygens_on_Hf": 0.35}, "Pm": {"effective_coordination_number": 5.77, "oxygen_bond_angstrom": 2.399, "share_of_its_oxygens_on_Si": 0.62, "share_of_its_oxygens_on_Hf": 0.43}}, "Si_O_Si_bridges": 40, "oxygens_on_one_Si": 16, "O_O_bonds": 0}, "structure_from_the_learned_potentials": {"cell_angstrom": [10.5, 10.5, 30.0], "elements": "O O Si O O O O O O O Si O O O Si Si O O Si Si O O Si Si O O Si O Si Si O Si Si Si Si Si O Si Si O Si O Si O O O O O Si O O O O O O Si O O O O O O O Si O O Si O O O O O Hf O O Hf O O O O O Hf Hf Hf O Hf O O O O Hf O O O Hf O O Hf Hf O O O O O O O Hf O O O Hf Hf Hf O O O O O O O O Hf O O O Hf Hf Hf O Hf O Hf O O Hf O O O O Hf Hf Hf O O O Pm O Pm O O La O O O La Pm O O La O O La Pm O", "tags": "01011101001011010000100101111100011100000000010100001111011111011111100021121221221111222221221111221121121221112112212122112112122221121122122111111111111111111111", "positions_angstrom": [[8.918, 8.432, 8.599], [0.514, 0.717, 11.509], [9.775, 1.052, 7.366], [7.816, 9.892, 10.481], [10.367, 8.89, 10.808], [0.061, 10.165, 15.794], [4.837, 8.443, 8.197], [1.961, 9.432, 12.672], [6.283, 1.078, 8.813], [0.777, 1.049, 6.778], [9.245, 6.056, 11.766], [5.702, 6.305, 5.769], [9.846, 9.579, 13.261], [4.958, 6.898, 10.223], [7.134, 6.383, 6.641], [4.705, 6.237, 15.48], [3.78, 4.45, 5.514], [2.109, 9.531, 5.653], [1.842, 8.138, 6.495], [5.511, 2.351, 8.167], [1.164, 2.184, 17.522], [2.535, 3.349, 7.468], [4.111, 5.93, 6.165], [8.71, 3.41, 10.624], [6.579, 3.515, 7.945], [3.135, 0.374, 15.492], [0.392, 1.597, 10.181], [3.426, 2.653, 13.379], [0.511, 9.696, 12.091], [8.889, 8.678, 10.174], [4.159, 5.885, 7.789], [8.142, 3.76, 7.667], [2.794, 3.078, 9.037], [9.9, 9.051, 14.83], [2.759, 4.033, 13.802], [1.825, 5.467, 11.103], [8.94, 2.442, 7.066], [2.239, 0.499, 6.351], [9.228, 8.556, 7.009], [8.087, 7.658, 6.239], [5.133, 6.892, 8.632], [8.111, 5.044, 6.642], [3.501, 2.99, 6.203], [4.367, 2.756, 9.236], [4.866, 2.257, 6.693], [10.255, 2.954, 10.772], [2.849, 6.98, 5.846], [8.423, 4.637, 11.638], [3.508, 9.333, 8.527], [3.264, 0.193, 7.633], [6.653, 6.576, 8.183], [2.259, 8.384, 8.064], [8.375, 7.296, 10.969], [2.139, 4.864, 12.567], [1.554, 3.81, 14.918], [4.685, 0.77, 15.86], [0.204, 7.961, 6.551], [2.323, 4.417, 9.931], [9.059, 6.531, 13.284], [5.694, 0.572, 11.437], [4.686, 8.324, 12.365], [0.459, 7.846, 15.081], [8.663, 4.085, 9.178], [6.851, 0.778, 10.376], [3.511, 9.276, 10.168], [0.218, 5.834, 11.104], [3.886, 7.871, 11.049], [1.878, 1.862, 9.591], [7.749, 2.113, 10.761], [9.102, 10.183, 6.756], [2.8, 1.732, 5.421], [9.939, 0.973, 8.985], [10.277, 7.931, 24.153], [5.008, 10.263, 20.793], [8.711, 2.533, 20.278], [6.776, 2.683, 24.155], [6.626, 2.182, 18.872], [1.53, 3.977, 24.527], [3.277, 1.208, 22.765], [8.513, 5.037, 20.904], [10.275, 9.183, 22.569], [3.277, 2.682, 24.153], [5.041, 0.954, 19.167], [10.266, 8.954, 20.412], [1.53, 10.318, 20.928], [8.571, 6.267, 19.001], [8.527, 1.538, 24.579], [3.277, 6.459, 22.767], [6.778, 6.458, 22.767], [8.525, 9.226, 24.527], [8.527, 5.346, 23.054], [8.506, 10.282, 20.912], [10.278, 6.461, 22.763], [1.526, 1.536, 24.577], [1.597, 1.036, 19.122], [8.516, 7.757, 20.53], [3.435, 2.168, 18.884], [10.284, 3.819, 20.539], [3.277, 7.932, 24.154], [5.026, 1.536, 24.579], [2.989, 10.082, 18.813], [1.529, 5.069, 20.9], [10.276, 1.209, 22.767], [4.974, 2.36, 16.143], [6.944, 10.059, 18.851], [5.027, 6.786, 24.579], [4.991, 6.212, 19.143], [6.776, 9.182, 22.571], [10.276, 3.933, 22.573], [6.785, 4.873, 18.943], [6.8, 8.806, 20.457], [8.432, 0.961, 19.012], [6.778, 7.931, 24.154], [1.494, 7.786, 20.612], [1.417, 2.547, 20.46], [5.022, 3.977, 24.528], [8.523, 3.978, 24.529], [3.284, 4.853, 18.989], [6.777, 1.209, 22.767], [5.047, 2.489, 20.771], [8.529, 6.786, 24.579], [5.027, 0.096, 23.054], [1.593, 5.925, 17.08], [5.602, 10.444, 14.772], [3.276, 3.932, 22.569], [3.318, 3.567, 20.522], [6.785, 3.59, 20.475], [1.525, 0.096, 23.052], [5.041, 5.032, 20.87], [5.026, 5.346, 23.055], [5.026, 9.226, 24.527], [8.525, 0.097, 23.054], [6.776, 3.931, 22.571], [5.018, 7.72, 20.61], [3.217, 8.823, 20.424], [1.525, 9.227, 24.525], [10.301, 7.551, 18.777], [8.64, 1.712, 17.215], [3.277, 9.181, 22.57], [10.277, 2.682, 24.155], [1.476, 6.277, 19.06], [1.526, 5.347, 23.055], [1.525, 6.786, 24.579], [3.283, 7.423, 18.793], [8.92, 3.701, 15.351], [6.481, 8.716, 16.624], [4.086, 7.707, 15.828], [10.16, 5.684, 15.503], [6.667, 7.452, 18.699], [5.06, 0.028, 17.286], [2.206, 8.826, 16.437], [10.248, 4.95, 18.926], [8.315, 8.731, 15.131], [6.11, 6.657, 14.755], [10.392, 1.953, 15.641], [3.001, 3.743, 16.898], [2.575, 6.91, 11.052], [10.294, 10.484, 18.961], [7.164, 3.674, 16.734], [3.792, 5.098, 14.673], [8.42, 5.953, 17.045], [3.889, 0.343, 12.842], [7.002, 8.001, 13.126], [5.004, 5.517, 16.946]]}, "structure_after_r2SCAN": {"cell_angstrom": [10.5, 10.5, 30.0], "elements": "O O Si O O O O O O O Si O O O Si Si O O Si Si O O Si Si O O Si O Si Si O Si Si Si Si Si O Si Si O Si O Si O O O O O Si O O O O O O Si O O O O O O O Si O O Si O O O O O Hf O O Hf O O O O O Hf Hf Hf O Hf O O O O Hf O O O Hf O O Hf Hf O O O O O O O Hf O O O Hf Hf Hf O O O O O O O O Hf O O O Hf Hf Hf O Hf O Hf O O Hf O O O O Hf Hf Hf O O O Pm O Pm O O La O O O La Pm O O La O O La Pm O", "tags": "01011101001011010000100101111100011100000000010100001111011111011111100021121221221111222221221111221121121221112112212122112112122221121122122111111111111111111111", "positions_angstrom": [[8.918, 8.432, 8.599], [0.594, 0.613, 11.47], [9.775, 1.052, 7.366], [7.764, 9.885, 10.447], [10.266, 8.814, 10.812], [-0.21, 9.991, 15.713], [4.837, 8.443, 8.197], [1.793, 9.222, 12.735], [6.283, 1.078, 8.813], [0.777, 1.049, 6.778], [9.131, 6.04, 11.623], [5.702, 6.305, 5.769], [9.666, 9.626, 13.19], [4.916, 6.863, 10.214], [7.134, 6.383, 6.641], [4.521, 6.043, 15.161], [3.78, 4.45, 5.514], [2.109, 9.531, 5.653], [1.842, 8.138, 6.495], [5.511, 2.351, 8.167], [0.902, 2.046, 17.085], [2.535, 3.349, 7.468], [4.111, 5.93, 6.165], [8.684, 3.363, 10.609], [6.579, 3.515, 7.945], [2.877, 0.339, 15.066], [0.402, 1.559, 10.189], [3.216, 2.623, 12.895], [0.402, 9.604, 12.095], [8.796, 8.657, 10.163], [4.159, 5.885, 7.789], [8.142, 3.76, 7.667], [2.794, 3.078, 9.037], [9.599, 8.931, 14.711], [2.532, 3.922, 13.49], [1.657, 5.49, 10.946], [8.94, 2.442, 7.066], [2.239, 0.499, 6.351], [9.228, 8.556, 7.009], [8.087, 7.658, 6.239], [5.133, 6.892, 8.632], [8.111, 5.044, 6.642], [3.501, 2.99, 6.203], [4.367, 2.756, 9.236], [4.866, 2.257, 6.693], [10.22, 2.882, 10.817], [2.849, 6.98, 5.846], [8.351, 4.599, 11.588], [3.508, 9.333, 8.527], [3.264, 0.193, 7.633], [6.653, 6.576, 8.183], [2.259, 8.384, 8.064], [8.201, 7.271, 10.883], [1.787, 4.876, 12.42], [1.367, 3.583, 14.608], [4.417, 0.676, 15.516], [0.204, 7.961, 6.551], [2.253, 4.432, 9.838], [8.969, 6.505, 13.141], [5.62, 0.542, 11.364], [4.585, 8.249, 12.335], [0.118, 7.689, 14.902], [8.663, 4.085, 9.178], [6.812, 0.761, 10.367], [3.466, 9.257, 10.168], [0.057, 5.878, 10.839], [3.807, 7.811, 11.015], [1.883, 1.857, 9.596], [7.719, 2.082, 10.756], [9.102, 10.183, 6.756], [2.8, 1.732, 5.421], [9.939, 0.973, 8.985], [9.978, 7.66, 23.69], [4.7, 10.028, 20.321], [8.44, 2.302, 19.813], [6.478, 2.412, 23.693], [6.354, 1.973, 18.443], [1.231, 3.705, 24.064], [2.978, 0.937, 22.303], [8.228, 4.794, 20.458], [9.976, 8.911, 22.107], [2.978, 2.411, 23.691], [4.772, 0.799, 18.768], [9.974, 8.725, 19.948], [1.25, 10.074, 20.471], [8.29, 6.038, 18.561], [8.228, 1.266, 24.117], [2.978, 6.188, 22.305], [6.479, 6.187, 22.304], [8.226, 8.955, 24.065], [8.228, 5.075, 22.592], [8.173, 10.043, 20.449], [9.979, 6.189, 22.301], [1.227, 1.264, 24.115], [1.276, 0.82, 18.638], [8.214, 7.521, 20.077], [3.139, 1.933, 18.448], [10.001, 3.574, 20.085], [2.978, 7.661, 23.692], [4.728, 1.265, 24.116], [2.562, 9.8, 18.289], [1.241, 4.823, 20.45], [9.977, 0.938, 22.304], [4.687, 2.255, 15.813], [6.677, 9.836, 18.341], [4.729, 6.515, 24.117], [4.708, 5.988, 18.698], [6.477, 8.91, 22.108], [9.977, 3.662, 22.11], [6.539, 4.668, 18.5], [6.515, 8.583, 19.981], [8.147, 0.761, 18.525], [6.479, 7.66, 23.692], [1.199, 7.543, 20.174], [1.118, 2.303, 20.01], [4.724, 3.706, 24.065], [8.224, 3.707, 24.067], [2.986, 4.624, 18.559], [6.478, 0.938, 22.305], [4.76, 2.262, 20.335], [8.23, 6.514, 24.117], [4.728, -0.176, 22.592], [1.337, 5.635, 16.659], [5.377, 10.37, 14.468], [2.978, 3.661, 22.107], [3.012, 3.325, 20.068], [6.514, 3.375, 20.016], [1.227, -0.175, 22.589], [4.759, 4.789, 20.408], [4.728, 5.075, 22.592], [4.727, 8.955, 24.065], [8.226, -0.174, 22.592], [6.478, 3.66, 22.109], [4.735, 7.496, 20.147], [2.901, 8.594, 19.942], [1.226, 8.955, 24.063], [10.019, 7.337, 18.34], [8.368, 1.569, 16.759], [2.978, 8.909, 22.108], [9.978, 2.411, 23.693], [1.19, 6.043, 18.628], [1.227, 5.075, 22.592], [1.227, 6.515, 24.117], [2.988, 7.186, 18.355], [8.767, 3.544, 14.888], [6.12, 8.638, 16.305], [4.005, 7.551, 15.541], [10.0, 5.481, 15.198], [6.372, 7.248, 18.21], [4.688, -0.143, 16.913], [2.015, 8.7, 15.972], [9.964, 4.727, 18.492], [7.984, 8.648, 14.887], [5.942, 6.37, 14.427], [10.16, 1.767, 15.168], [2.74, 3.546, 16.528], [2.478, 6.892, 10.938], [9.979, 10.291, 18.551], [6.964, 3.548, 16.237], [3.561, 4.958, 14.356], [8.225, 5.694, 16.608], [3.687, 0.297, 12.585], [6.835, 7.803, 12.987], [4.741, 5.264, 16.592]]}, "notes_on_the_results": {"known_limit": "Where our DFT code holds a lanthanide's 4f shell in the core, it uses pslibrary's PAW files with an added f projector. That projector was set by agreement with VASP, so a repeat in VASP isn't wholly independent. "}, "run_times": ["melt and quench of 2 cells with the learned potential PET-MAD, 64 runs (164 atoms): 2,078 to 4,706 s each on 4 vCPUs (AMD EPYC, Intel Xeon).", "r²SCAN relaxation in our DFT code, 128 runs (164 atoms): 149 to 1,070 s each on 16 vCPUs (AMD EPYC, Intel Xeon).", "HSE06 single point in our DFT code, 4 runs (164 atoms): 526 to 915 s each on 16 vCPUs (AMD EPYC, Intel Xeon)."]}